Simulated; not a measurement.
{"formula": "Ga2TeS2", "space_group": "Cc", "property": "effective masses", "method": {"name": "r²SCAN+rVV10 without spin–orbit coupling or phonons, as the bare bands' conductivity masses, averaged over each edge's carriers at 300 K", "program": "The DFT code and BoltzTraP2 26.3.1", "known_error": "In our tests against HSE06 with spin–orbit coupling, r²SCAN's mean masses were 8% off for the electrons of 12 semiconductors and 13% off for the holes of nine, which were mostly too light."}, "notes": ["A carrier's mass is the harmonic mean over directions.", "The distance to the next band is the least at one k-point, among the states within 0.1 eV of the edge.", "Spin–orbit coupling on its heavy atoms can change the masses markedly.", "The remaining notes are on the crystal's structure and ground state.", "The gap in r²SCAN+rVV10 is typically 20 to 30% too narrow, by our tests.", "With spin–orbit coupling a gap in r²SCAN+rVV10 is usually too narrow, so it needn't be nearer the real one than the gap without."], "caution": "The crystal's structure or ground state is in some doubt; see the notes after the results.", "structure": {"cell": {"a": 11.956, "b": 6.483, "c": 7.385, "beta": 119.77}, "sites": [["Ga", "4a", 0, 0.0707, 0], ["Ga", "4a", 0.1481, 0.4065, 0.4809], ["Te", "4a", 0.3529, 0.3598, 0.0979], ["S", "4a", 0.0313, 0.4126, 0.1149], ["S", "4a", 0.1877, 0.0886, 0.6061]], "relaxed_in": "r²SCAN+rVV10", "starting_structure": "a calculated one from the Open Quantum Materials Database"}, "values": {"electron_mass_mₑ": 0.31, "electron_masses_by_direction_mₑ": {"at 12° from the normal to the ab plane": 0.25, "along b": 0.32, "at 12° from a": 0.39}, "electron_density_of_states_mass_mₑ": 0.29, "effective_density_of_conduction_states_at_300_K_per_cm3": 4e+18, "conduction_bottom_at": "Γ", "distance_to_the_next_conduction_band_eV": 0.13, "hole_mass_mₑ": 1.3, "hole_masses_by_direction_mₑ": {"at 15° from the normal to the ab plane": 0.73, "at 15° from a": 1.8, "along b": 2.4}, "hole_density_of_states_mass_mₑ": 1.9, "effective_density_of_valence_states_at_300_K_per_cm3": 6.3e+19, "valence_top_at": "Γ", "distance_to_the_next_valence_band_eV": 0.0}, "ground_state": {"method": "r²SCAN+rVV10", "program": "dft", "energy_above_hull_meV_per_atom": 58, "magnetic_order": "none"}, "notes_on_the_results": {"notes": ["The remaining notes are on the crystal's structure and ground state.", "The crystal lies 58 meV per atom above another structure of this formula, one from the Materials Project in space group I4_1md."]}, "run_times": {"this_property": ["r²SCAN+rVV10 single point with band energies, 5 runs (10 atoms, 36 k-points): from 9 s (bands at 72 k-points) to 27 s (bands at 320 k-points) on 16 vCPUs, summing to 1.8 min.", "r²SCAN+rVV10 single point with band energies (10 atoms, 36 k-points, bands at 1 k-point): 7 s on 4 vCPUs (AMD EPYC).", "BoltzTraP2, band interpolation and Boltzmann transport (10 atoms, 4 bands, 592 irreducible k-points): 6 s on 4 vCPUs (AMD EPYC).", "Together these used 29 vCPU-minutes."]}}